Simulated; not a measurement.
{"material": "amorphous SiO₂/largely crystalline HfO₂ with an oxide layer of 50% Be and 50% Sn", "family": "dipole layers between amorphous silica and largely crystalline hafnia", "design": {"dopant": "Sn", "codopant": "Be", "share": 50}, "added_cations_1e14_per_cm2": {"Be": 3.63, "Sn": 3.63}, "method": "Learned potentials made this structure. NEP89 quenched the two films, and PET-MAD relaxed them, and then, with every mass set to 25 u, melted the middle of the stack at 5000 K, held it at 3200 K for 4.5 ps, cooled it to 1400 K in 9 ps and then to 100 K, and relaxed it. r²SCAN at 500 eV (PAW, Γ point, dipole correction) then relaxed it for up to 12 steps, towards 0.12 eV/Å. Atoms tagged 0 stayed where the potentials put them, and those tagged 2 moved as one body. The undoped stacks' and crystalline oxides' values were calculated beforehand in the DFT code, with the same PAW files. A threshold shift is the vacuum step of a blank, which is the same stack with a layer of HfO₂, less this stack's.", "check_against_measurements": "This method missed its check: for six elements, differences between mean shifts were 0.32 V off, where 0.25 was allowed and predicting no change gives 0.44. That supports a large change's direction, and not its size. The other quantities are unchecked. No measured shift was compared for Be. No measured shift was compared for Sn.", "limits": "There is no silicon channel, gate metal or fixed charge, and the layer was put at the interface by hand. The potentials have no explicit long-range electrostatics. PET-MAD's energies favour large dipoles more than r²SCAN's do, so it probably exaggerates differences between layers. The slab's free faces can set its gap. The melt's height is fixed by an assumed volume for each oxide, which the added thickness mostly repeats.", "note": "This is one small glass. Its step scatters from glass to glass by 0.6 to 1.2 V, depending on the layer, so only the mean of many is a prediction. A state's shares are as the DFT code divides it among the atoms, and another division would give other shares.", "zero_of_the_shifts": "The blank only adds HfO₂ to HfO₂, which should shift nothing, yet its vacuum step lies 0.26 ± 0.05 V from that of the stack with no layer, for an unknown cause. So the zero of these shifts is unsure by about that much, and those from the blank were mostly more negative than the measured ones.", "threshold_shift_of_all_cells_V": {"mean": -0.002, "standard_error": 0.074, "cells": 120, "mean_from_the_stack_with_no_layer": 0.257}, "r2SCAN": {"vacuum_step_hafnia_less_silica_eV": -2.427, "slab_gap_eV": 3.534, "highest_filled_state_shares": {"O": 0.95, "Si": 0.02, "Hf": 0.03, "Be": 0.01, "Sn": 0.0}, "lowest_empty_state_shares": {"O": 0.58, "Si": 0.01, "Hf": 0.12, "Be": 0.02, "Sn": 0.26}, "threshold_shift_V": 1.679, "largest_force_left_eV_per_angstrom": 0.046, "dopants": {"Be": {"effective_coordination_number": 3.08, "oxygen_bond_angstrom": 1.557, "share_of_its_oxygens_on_Si": 0.54, "share_of_its_oxygens_on_Hf": 0.46}, "Sn": {"effective_coordination_number": 5.13, "oxygen_bond_angstrom": 2.052, "share_of_its_oxygens_on_Si": 0.15, "share_of_its_oxygens_on_Hf": 0.8}}, "Si_O_Si_bridges": 43, "oxygens_on_one_Si": 10, "O_O_bonds": 0}, "structure_from_the_learned_potentials": {"cell_angstrom": [10.5, 10.5, 28.0], "elements": "O Si Si O Si Si O O O O O O O O Si Si O Si O O Si O Si O O O O O O O O O Si Si Si Si O Si O O O O O O O O O Si Si Si O O Si O Si Si Si O O Si O Si O O O O O O O O Si O O O O Hf O Hf Hf O O Hf O O Hf O O O O O O O O O Hf O O O O Hf Hf O Hf Hf Hf O O Hf O Hf O O Hf Hf Hf O Hf O Hf Hf O Hf O O O O O O O O O O O O Hf O O Hf O O Hf Hf O O O O O O Be O O Sn Be O O O Sn Sn Be O O Sn Be O", "tags": "00111101010010011110101010000111100000111001111110000100010111100000100121211221211121122222111212121221122221222221121211111112212111122221121211111111111111111111", "positions_angstrom": [[3.792, 8.636, 7.488], [7.759, 6.128, 5.755], [9.849, 1.143, 9.279], [4.789, 6.688, 11.874], [0.0, 8.697, 8.726], [1.991, 9.411, 10.791], [2.529, 9.743, 5.559], [4.008, 5.279, 9.679], [0.84, 8.974, 7.362], [9.584, 7.372, 8.792], [9.82, 1.981, 7.891], [0.315, 0.647, 5.871], [1.111, 8.445, 9.867], [5.934, 2.507, 5.465], [5.158, 8.145, 8.229], [5.149, 0.298, 12.924], [4.388, 0.111, 14.309], [3.136, 1.197, 8.993], [6.437, 0.515, 10.194], [5.305, 6.587, 7.847], [10.087, 2.318, 14.056], [7.894, 6.068, 7.366], [5.015, 5.365, 10.955], [7.062, 10.428, 5.419], [6.57, 3.029, 9.508], [6.581, 5.103, 5.307], [7.075, 1.338, 7.617], [5.059, 8.904, 5.182], [7.426, 7.683, 5.346], [5.053, 8.329, 9.823], [5.387, 9.345, 12.217], [8.708, 1.457, 10.437], [7.488, 4.147, 10.298], [0.003, 4.905, 5.894], [1.467, 10.311, 6.644], [2.9, 5.617, 5.688], [6.392, 8.9, 7.487], [5.436, 4.038, 5.772], [4.604, 7.052, 15.649], [4.762, 3.981, 11.739], [0.722, 1.48, 10.015], [0.161, 3.307, 5.741], [8.515, 2.015, 5.568], [6.522, 5.458, 10.422], [0.921, 10.153, 11.793], [9.602, 7.728, 14.009], [3.175, 2.478, 10.086], [7.669, 0.529, 11.309], [6.138, 1.573, 8.912], [7.073, 1.446, 5.998], [10.377, 5.223, 7.493], [4.625, 1.343, 8.196], [3.629, 8.592, 5.852], [8.765, 4.785, 9.489], [6.535, 8.962, 5.848], [9.963, 1.967, 6.271], [4.356, 5.309, 8.112], [7.058, 2.103, 15.443], [9.2, 5.596, 5.173], [3.653, 2.784, 11.646], [2.976, 10.394, 9.959], [4.577, 8.226, 11.377], [9.631, 10.043, 8.968], [1.372, 5.433, 5.22], [4.016, 4.548, 5.101], [2.956, 5.472, 7.314], [5.168, 4.098, 7.388], [2.117, 0.875, 7.718], [8.552, 9.814, 11.936], [3.246, 7.139, 5.28], [9.157, 5.873, 8.346], [6.785, 0.912, 12.87], [4.286, 7.454, 22.899], [9.827, 8.653, 17.486], [0.788, 10.268, 22.854], [1.013, 2.488, 17.49], [4.286, 9.455, 19.192], [0.788, 3.648, 21.364], [4.288, 8.9, 21.377], [9.484, 5.972, 16.84], [6.04, 5.063, 20.882], [2.348, 5.553, 18.732], [0.544, 1.225, 19.099], [6.199, 8.819, 17.4], [4.287, 3.647, 21.366], [2.358, 4.248, 17.132], [0.738, 2.539, 15.214], [6.039, 10.313, 20.892], [0.787, 5.013, 22.839], [7.785, 10.267, 22.853], [7.79, 5.014, 22.839], [2.538, 5.062, 20.883], [1.231, 0.511, 16.937], [5.689, 1.656, 17.869], [2.423, 0.018, 18.666], [7.785, 2.21, 22.895], [0.924, 9.102, 19.263], [7.785, 7.454, 22.898], [7.692, 3.77, 19.157], [6.036, 6.309, 22.469], [4.254, 3.041, 17.201], [4.285, 2.208, 22.897], [0.788, 8.901, 21.379], [2.569, 0.274, 15.316], [9.435, 5.916, 14.832], [2.538, 2.533, 21.082], [9.538, 7.787, 21.087], [7.787, 8.9, 21.378], [9.536, 10.313, 20.897], [6.194, 10.321, 18.732], [6.036, 7.786, 21.086], [2.536, 10.314, 20.895], [9.536, 6.308, 22.469], [9.536, 1.066, 22.478], [2.537, 6.309, 22.469], [3.376, 9.807, 16.874], [2.326, 3.936, 14.681], [0.787, 2.21, 22.894], [9.536, 4.974, 18.643], [6.036, 1.062, 22.476], [4.302, 4.333, 15.243], [4.201, 8.006, 17.269], [2.962, 1.897, 18.347], [0.228, 2.021, 12.651], [0.826, 3.937, 19.168], [2.266, 7.379, 17.697], [7.866, 9.124, 19.282], [9.536, 2.534, 21.084], [4.291, 10.266, 22.851], [7.77, 6.335, 18.831], [4.288, 5.013, 22.839], [3.001, 8.484, 11.634], [4.48, 6.482, 18.621], [8.076, 0.802, 18.143], [8.039, 7.729, 17.457], [9.538, 5.062, 20.882], [6.035, 2.534, 21.083], [7.786, 3.649, 21.365], [2.538, 7.788, 21.087], [4.357, 3.978, 19.127], [6.028, 5.229, 18.878], [2.537, 1.064, 22.477], [7.372, 6.864, 15.836], [0.787, 7.454, 22.898], [9.133, 0.928, 14.288], [0.492, 6.42, 18.969], [1.134, 9.888, 14.385], [6.17, 4.295, 17.031], [7.964, 4.056, 13.167], [0.85, 5.276, 14.634], [9.534, 3.24, 17.381], [7.57, 2.564, 17.295], [0.651, 1.208, 11.496], [9.178, 3.678, 14.095], [7.353, 5.232, 13.96], [7.859, 3.63, 11.756], [5.885, 5.597, 15.246], [9.695, 10.265, 18.788], [0.756, 7.824, 18.224], [2.637, 3.254, 12.838], [4.338, 1.373, 12.05], [10.009, 9.571, 13.339], [7.594, 1.297, 14.309], [3.106, 2.191, 15.74]]}, "structure_after_r2SCAN": {"cell_angstrom": [10.5, 10.5, 28.0], "elements": "O Si Si O Si Si O O O O O O O O Si Si O Si O O Si O Si O O O O O O O O O Si Si Si Si O Si O O O O O O O O O Si Si Si O O Si O Si Si Si O O Si O Si O O O O O O O O Si O O O O Hf O Hf Hf O O Hf O O Hf O O O O O O O O O Hf O O O O Hf Hf O Hf Hf Hf O O Hf O Hf O O Hf Hf Hf O Hf O Hf Hf O Hf O O O O O O O O O O O O Hf O O Hf O O Hf Hf O O O O O O Be O O Sn Be O O O Sn Sn Be O O Sn Be O", "tags": "00111101010010011110101010000111100000111001111110000100010111100000100121211221211121122222111212121221122221222221121211111112212111122221121211111111111111111111", "positions_angstrom": [[3.792, 8.636, 7.488], [7.759, 6.128, 5.755], [9.893, 1.138, 9.251], [4.85, 6.687, 11.888], [0.026, 8.676, 8.731], [2.052, 9.402, 10.74], [2.529, 9.743, 5.559], [4.014, 5.312, 9.686], [0.84, 8.974, 7.362], [9.594, 7.365, 8.814], [9.82, 1.981, 7.891], [0.315, 0.647, 5.871], [1.164, 8.414, 9.853], [5.934, 2.507, 5.465], [5.158, 8.145, 8.229], [5.219, 0.339, 12.801], [4.484, 0.179, 14.196], [3.141, 1.204, 8.957], [6.456, 0.507, 10.124], [5.305, 6.587, 7.847], [10.146, 2.462, 13.853], [7.894, 6.068, 7.366], [5.064, 5.384, 10.921], [7.062, 10.428, 5.419], [6.542, 3.041, 9.458], [6.581, 5.103, 5.307], [7.075, 1.338, 7.617], [5.059, 8.904, 5.182], [7.426, 7.683, 5.346], [5.069, 8.314, 9.822], [5.453, 9.358, 12.166], [8.747, 1.483, 10.38], [7.486, 4.135, 10.234], [0.003, 4.905, 5.894], [1.467, 10.311, 6.644], [2.9, 5.617, 5.688], [6.392, 8.9, 7.487], [5.436, 4.038, 5.772], [4.678, 7.31, 15.177], [4.862, 3.978, 11.677], [0.788, 1.513, 9.912], [0.161, 3.307, 5.741], [8.515, 2.015, 5.568], [6.559, 5.478, 10.367], [0.987, 10.217, 11.685], [9.66, 7.862, 13.744], [3.201, 2.516, 9.993], [7.698, 0.549, 11.203], [6.126, 1.58, 8.879], [7.073, 1.446, 5.998], [10.377, 5.223, 7.493], [4.625, 1.343, 8.196], [3.629, 8.592, 5.852], [8.784, 4.766, 9.472], [6.535, 8.962, 5.848], [9.963, 1.967, 6.271], [4.356, 5.309, 8.112], [7.104, 2.363, 15.113], [9.2, 5.596, 5.173], [3.718, 2.823, 11.519], [3.028, 10.398, 9.928], [4.619, 8.226, 11.372], [9.677, 10.03, 8.999], [1.372, 5.433, 5.22], [4.016, 4.548, 5.101], [2.956, 5.472, 7.314], [5.168, 4.098, 7.388], [2.117, 0.875, 7.718], [8.569, 9.834, 11.83], [3.246, 7.139, 5.28], [9.157, 5.873, 8.346], [6.833, 0.956, 12.725], [4.432, 7.692, 22.469], [9.966, 8.881, 17.065], [0.935, 10.506, 22.424], [1.143, 2.732, 17.168], [4.443, 9.685, 18.789], [0.934, 3.887, 20.934], [4.435, 9.138, 20.947], [9.594, 6.229, 16.476], [6.187, 5.302, 20.453], [2.503, 5.79, 18.303], [0.689, 1.482, 18.791], [6.318, 9.072, 16.964], [4.434, 3.886, 20.936], [2.466, 4.475, 16.722], [0.834, 2.726, 14.958], [6.186, 10.552, 20.463], [0.934, 5.252, 22.409], [7.932, 10.506, 22.424], [7.936, 5.253, 22.409], [2.685, 5.3, 20.453], [1.284, 0.739, 16.637], [5.84, 1.889, 17.515], [2.572, 0.272, 18.32], [7.932, 2.448, 22.465], [1.073, 9.324, 18.833], [7.932, 7.693, 22.468], [7.815, 4.009, 18.748], [6.183, 6.548, 22.039], [4.41, 3.248, 16.795], [4.432, 2.446, 22.467], [0.934, 9.14, 20.95], [2.602, 0.493, 15.015], [9.508, 6.057, 14.496], [2.685, 2.772, 20.652], [9.684, 8.025, 20.658], [7.934, 9.139, 20.948], [9.683, 10.552, 20.468], [6.336, 10.547, 18.316], [6.183, 8.025, 20.656], [2.684, 10.553, 20.465], [9.683, 6.547, 22.039], [9.682, 1.305, 22.048], [2.684, 6.548, 22.039], [3.419, 10.026, 16.547], [2.39, 4.16, 14.399], [0.934, 2.448, 22.464], [9.672, 5.241, 18.251], [6.184, 1.301, 22.046], [4.399, 4.556, 14.898], [4.319, 8.252, 16.813], [3.1, 2.138, 17.958], [0.295, 2.115, 12.473], [0.974, 4.191, 18.772], [2.397, 7.581, 17.251], [8.008, 9.369, 18.85], [9.683, 2.773, 20.654], [4.438, 10.504, 22.421], [7.895, 6.59, 18.444], [4.435, 5.252, 22.41], [3.046, 8.501, 11.633], [4.626, 6.739, 18.161], [8.234, 1.032, 17.713], [8.159, 7.978, 17.059], [9.685, 5.3, 20.452], [6.182, 2.773, 20.653], [7.933, 3.887, 20.935], [2.685, 8.026, 20.657], [4.48, 4.24, 18.699], [6.159, 5.49, 18.448], [2.684, 1.303, 22.047], [7.415, 7.031, 15.525], [0.934, 7.692, 22.468], [9.183, 1.084, 14.117], [0.644, 6.66, 18.561], [1.161, 9.993, 14.225], [6.296, 4.525, 16.636], [8.002, 4.141, 13.009], [0.917, 5.47, 14.275], [9.66, 3.502, 17.017], [7.705, 2.822, 16.935], [0.769, 1.272, 11.376], [9.251, 3.826, 13.894], [7.451, 5.43, 13.614], [7.829, 3.56, 11.675], [5.948, 5.841, 14.829], [9.877, 10.517, 18.329], [0.905, 8.048, 17.789], [2.646, 3.344, 12.616], [4.362, 1.398, 11.948], [10.061, 9.702, 13.162], [7.647, 1.446, 14.075], [3.217, 2.391, 15.39]]}, "run_times": ["melt and quench of 2 cells with the learned potential PET-MAD, 64 runs (164 atoms): 2,167 to 7,486 s each on 4 vCPUs (AMD EPYC, Intel Xeon).", "r²SCAN relaxation, 128 runs (164 atoms): 135 to 988 s each on 16 vCPUs (AMD EPYC, Intel Xeon).", "HSE06 single point, 4 runs (164 atoms): 730 to 1,393 s each on 16 vCPUs (AMD EPYC, Intel Xeon)."]}